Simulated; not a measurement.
{"formula": "Ba3Mg2Ga2", "space_group": "Pbcm", "property": "electric field gradients and quadrupole couplings", "method": {"name": "r²SCAN", "program": "dft", "known_error": "These runs use the DFT code's usual PAW data, as the ground state did."}, "notes": ["The gradients are for atoms at rest. Vzz is the tensor's principal value of largest size. A coupling is the size of eQVzz/h, for the isotope's tabulated quadrupole moment Q (Stone, IAEA, INDC(NDS)-0833, 2021). A site's number counts its element's sites in the structure's order.", "The gradients are those of the magnetic state, whose order, uneven filling of the orbitals or slight distortion can give a site a gradient or an asymmetry that the structure's symmetry forbids. Where it makes a site's atoms differ, the largest is given. An NQR line leaves out the hyperfine field of that order, which would split it."], "caution": "Some of these results are doubtful; see the notes after them.", "values": {"sites": {"Ba1": {"Vzz_1e21_V_per_m2": 4.79, "asymmetry": 0.29, "isotope": "137Ba", "quadrupole_coupling_size_MHz": 27.4, "highest_NQR_line_MHz": 13.9}, "Ba2": {"Vzz_1e21_V_per_m2": 4.79, "asymmetry": 0.98, "isotope": "137Ba", "quadrupole_coupling_size_MHz": 27.3, "highest_NQR_line_MHz": 15.7}, "Mg": {"Vzz_1e21_V_per_m2": 2.01, "asymmetry": 0.49, "isotope": "25Mg", "quadrupole_coupling_size_MHz": 9.66, "highest_NQR_line_MHz": 2.78}, "Ga1": {"Vzz_1e21_V_per_m2": -2.72, "asymmetry": 1.0, "isotope": "69Ga", "quadrupole_coupling_size_MHz": 11.3, "highest_NQR_line_MHz": 6.49}, "Ga2": {"Vzz_1e21_V_per_m2": -2.32, "asymmetry": 0.7, "Vzz_axis": "at 85° to its shortest bond (to Mg)", "isotope": "69Ga", "quadrupole_coupling_size_MHz": 9.6, "highest_NQR_line_MHz": 5.18}}}, "structure": {"cell": {"a": 7.077, "b": 8.7, "c": 15.568}, "sites": [["Ba", "4d", 0.1539, 0.2376, 0.25], ["Ba", "8e", 0.4073, 0.592, 0.1096], ["Mg", "8e", 0.0979, 0.5579, 0.581], ["Ga", "4c", 0.1705, 0.25, 0], ["Ga", "4d", 0.2989, 0.869, 0.25]], "relaxed_in": "r²SCAN", "starting_structure": "a calculated one from the Alexandria database"}, "ground_state": {"method": "r²SCAN", "program": "dft", "energy_above_hull_meV_per_atom": 52, "magnetic_order": "ferrimagnetic"}, "notes_on_the_results": {"notes": ["At Ba1, Ba2 and Mg, a coarser mesh of k-points may change the gradient by up to a quarter, or by 0.04 × 10²¹ V/m² where it is small.", "Where the asymmetry is near 1, Vzz's sign and axis say little.", "The remaining notes are on the crystal's structure and ground state.", "DFT often gives a metal weak moments that the real one lacks, so this one's may not be real."]}, "run_times": {"this_property": ["r²SCAN single point with electric field gradients (28 atoms, 120 k-points, spin-polarised): 4.6 min on 16 vCPUs (Intel Xeon).", "r²SCAN single point with electric field gradients on a coarser k-mesh as a check (28 atoms, 60 k-points, spin-polarised): 3.4 min on 16 vCPUs (Intel Xeon).", "Together these used 2.1 vCPU-hours."]}}